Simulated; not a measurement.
{"formula": "PtIrS4", "space_group": "C2/m", "property": "one free layer's structure and bands, and the energy to peel it off the crystal", "method": {"name": "r²SCAN+rVV10", "program": "dft", "known_error": "Layers with moments or a Hubbard U are all but untested against measurement, and in our tests of r²SCAN+rVV10 on others its exfoliation energies lay within the wide scatter of measurements for three crystals and 35% under the one measurement for a fourth, and of gapless layers only graphene has been compared, whose work function it put 0.3 eV too low."}, "notes": ["The layer's values leave out spin–orbit coupling.", "r²SCAN can give a metal moments that the real one lacks, so the layer's may be false, and so may the bands that it has with them.", "The shortest contact between the crystal's layers is S–S.", "The layer was relaxed with about 14 Å of vacuum between its images, keeping its symmetry, and wasn't tested for distortions or unstable vibrations. Its cell is converged to about 0.3% by its stress, with any steps made between relaxations in fixed cells.", "The space group and the ground state are the bulk crystal's, as are the sizes of the errors in the later notes, though their warnings about the method hold for the layer too."], "caution": "Some of these results are doubtful; see the notes after them.", "values": {"exfoliation_energy_meV_per_Å2": 41.1, "exfoliation_energy_meV_per_atom": 149, "exfoliation_energy_from_a_better_stacking_meV_per_Å2": 41.9, "layer_band_gap_eV": 0.0, "layer_states_at_fermi_level_per_eV_per_atom": 0.52, "layer_work_function_eV": 6.24, "layer_magnetic_order": "ferromagnetic", "layer_net_moment_μB_per_formula_unit": 0.98, "layer_thickness_between_outermost_nuclei_Å": 2.49, "layer_strain_when_freed_percent": {"least": -1.1, "greatest": -0.9}, "layer_spacing_in_the_crystal_Å": 4.79, "shortest_contact_between_layers_Å": 3.13}, "structure": {"free_layer": {"layer_group_in_its_standard_setting": "p2/m11", "cell": {"a": 3.51, "b": 6.094, "gamma": 90.0}, "columns": ["element", "x", "y", "height_Å", "moment_within_its_sphere_μB"], "atoms": [["Pt", 0.0, 0.0, 0.0, 0.01], ["Ir", 0.5, 0.5, 0.0, 0.42], ["S", 0.5, 0.8322, -1.244, 0.05], ["S", 0.0, 0.336, -1.235, 0.11], ["S", 0.0, 0.664, 1.235, 0.11], ["S", 0.5, 0.1678, 1.244, 0.05]], "relaxed_in": "r²SCAN+rVV10"}, "bulk_crystal": {"cell": {"a": 11.392, "b": 3.543, "c": 6.159, "beta": 122.69}, "sites": [["Pt", "2a", 0, 0, 0], ["Ir", "2d", 0, 0.5, 0.5], ["S", "4i", 0.1254, 0, 0.7889], ["S", "4i", 0.3745, 0, 0.7043]], "relaxed_in": "r²SCAN+rVV10", "starting_structure": "a calculated one from the Alexandria database"}}, "ground_state": {"method": "r²SCAN+rVV10", "program": "dft", "energy_above_hull_meV_per_atom": 64, "magnetic_order": "none"}, "notes_on_the_results": {"notes": ["By an estimate from runs of rigid layers, the crystal would gain 0.8 meV/Å² by sliding its layers to another stacking.", "Unlike the crystal, the free layer has moments, from a start with parallel spins, which alone was tried."]}, "run_times": {"this_property": ["r²SCAN+rVV10 single point, 11 runs (6 atoms): from 14 s (144 k-points, spin-polarised, cell with vacuum) to 26 s (2,016 k-points) on 16 vCPUs (AMD EPYC), summing to 3.9 min.", "r²SCAN+rVV10 single point (6 atoms, 144 k-points, cell with vacuum): 17 s on 4 vCPUs (AMD EPYC).", "r²SCAN+rVV10 relaxation in a fixed cell, 4 runs (6 atoms, 144 k-points, spin-polarised, cell with vacuum): from 17 s to 21 s (both of those: 4 steps) on 16 vCPUs (AMD EPYC), summing to 77 s.", "r²SCAN+rVV10 single point with band energies, 2 runs (6 atoms, 144 k-points, spin-polarised, cell with vacuum): 13 s (bands at 23 k-points) and 28 s (bands at 187 k-points) on 16 vCPUs (AMD EPYC).", "Together these used 94 vCPU-minutes."]}}